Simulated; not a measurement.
{"formula": "Rb3(O2)F5", "space_group": "Cc", "property": "relaxed structure and formation energy", "method": {"name": "r²SCAN", "program": "dft", "known_error": "On oxides and halides in our tests, it missed measured formation enthalpies by 0.07 eV per atom and volumes by 1% on average. Its competing phases and elements may have used any of our builds. Put on one zero, their energies agreed within 0.13 meV per atom in nine of ten, but about one magnetic run in fifty ended in another state."}, "notes": ["DFT took every step of the relaxation. No distortion of lower symmetry was looked for, except any that an order of spins or orbitals brings, so the crystal may be unstable against one.", "The hull is built from a list of measured and predicted phases of these elements, in the same method. Most of those were relaxed by a learned potential and then loosely by DFT, which in a few left the potential's cell as it was.", "A label such as Rb1 counts that element's sites, in the structure's order.", "The formation energy is relative to bcc Rb, O₂ molecules and F₂ molecules.", "Where the moments lie on non-metals, the gap in r²SCAN can be far narrower than a hybrid functional's.", "r²SCAN can choose the wrong magnetic order, or give one to a crystal that really has none."], "caution": "Some of these results are doubtful; see the notes after them.", "values": {"formation_energy_eV_per_atom": -1.756, "energy_above_hull_meV_per_atom": 47, "cohesive_energy_eV_per_atom": 2.99, "band_gap_eV": 1.12, "gap_is_direct": true, "least_direct_gap_eV": 1.12, "density_g_per_cm3": 2.83, "volume_Å3_per_atom": 22.5, "magnetic_order": "antiferromagnetic", "kind_of_order_is_decided_in_this_method": false, "net_moment_μB_per_formula_unit": 0.0, "dimensions_of_bonding": 3, "is_polar": true, "nearest_neighbours_Å": {"O–O": 1.2, "F–F": 1.97, "Rb–F": 2.69}, "neighbours": {"Rb1": "8 F at 2.81 to 2.87 Å", "Rb2 and Rb3": "6 F at 2.69 to 2.95 Å and 2 O at 3.24 to 3.48 Å [more O from 3.73 Å]", "O1": "1 O at 1.20 Å", "O2": "1 O at 1.20 Å and 3 Rb (1 at 3.24, 1 at 3.39 and 1 at 3.40 Å)", "F1, F2, F3 and F4": "1 F at 1.97 Å and 4 Rb at 2.81 to 2.95 Å", "F5": "4 Rb (3 at 2.69 and 1 at 2.70 Å)"}, "shortest_distances_of_other_pairs_Å": {"Rb–Rb": 3.8}, "lowest_mixture_of_other_formulas": [{"formula": "RbF2", "space_group": "I4/mmm", "share_of_atoms": 0.6, "formation_energy_eV_per_atom": -2.038, "structure_is_from": "Alexandria"}, {"formula": "O2", "space_group": "C2/m", "share_of_atoms": 0.2, "formation_energy_eV_per_atom": -0.028, "structure_is_from": "the Materials Project"}, {"formula": "RbF", "space_group": "Fm-3m", "share_of_atoms": 0.2, "formation_energy_eV_per_atom": -2.87, "structure_is_from": "the Materials Project"}], "energy_above_that_mixture_meV_per_atom": 47}, "structure": {"cell": {"a": 11.736, "b": 10.892, "c": 7.394, "beta": 107.79}, "sites": [["Rb", "4a", 0, 0.0396, 0], ["Rb", "4a", 0.144, 0.4056, 0.7978], ["Rb", "4a", 0.3533, 0.0997, 0.6939], ["O", "4a", 0.2839, 0.2339, 0.2021], ["O", "4a", 0.3578, 0.195, 0.1341], ["F", "4a", 0.122, 0.1469, 0.7612], ["F", "4a", 0.1858, 0.0175, 0.3451], ["F", "4a", 0.3143, 0.4789, 0.1537], ["F", "4a", 0.3754, 0.3556, 0.7363], ["F", "4a", 0.4977, 0.0211, 0.4944]], "relaxed_in": "r²SCAN", "before_relaxation": {"source": "a calculated one from the Alexandria database", "space_group": "C2/c", "cell": {"a": 11.574, "b": 11.001, "c": 7.489, "beta": 102.96}, "sites": [["Rb", "4e", 0, 0.0023, 0.25], ["Rb", "8f", 0.1479, 0.3971, 0.0491], ["O", "8f", 0.2147, 0.2379, 0.5459], ["F", "4e", 0, 0.5007, 0.25], ["F", "8f", 0.1313, 0.1454, 0.048], ["F", "8f", 0.1889, 0.0611, 0.5702]]}}, "notes_on_the_results": {"notes": ["The crystal's relaxation began in space group C2/c with 20 atoms in the primitive cell, and didn't keep that symmetry.", "Started from a learned potential's guess instead, DFT relaxes the crystal into another form, which isn't clearly lower.", "Another structure of this formula, one from Alexandria in space group C2/c, lies 3 meV per atom above the crystal, which counts as a tie, and has nearly the same volume.", "The magnetic order is undecided, since the lowest states are too close to rank with confidence.", "The gap depends on the order: in r²SCAN and on the same k-points, another state, with a net moment of 2.0 μB per formula unit, has a gap that is 0.06 eV wider.", "The band gap is direct, at the zone-boundary point k = (0.5, 0.5, 0). The valence bands are as high at Γ, to within 0.01 eV. Here k is in the reciprocal axes of the conventional cell."]}, "run_times": {"relaxation_and_ground_state": ["The learned potential PET-MAD, first guess at the structure, which DFT may not use (20 atoms): 20 s on 4 vCPUs (AMD EPYC).", "r²SCAN single point, 3 runs (20 atoms): from 18 s (30 k-points, light settings) to 41 s (24 k-points, spin-polarised) on 4 vCPUs (Intel Xeon), summing to 89 s.", "r²SCAN single point, 24 runs: from 6 s (20 atoms, 30 k-points, spin-polarised, light settings) to 63 s (20 atoms, 96 k-points, spin-polarised) on 16 vCPUs, summing to 8.1 min.", "r²SCAN relaxation, 15 runs (20 atoms): from 14 s (24 k-points, spin-polarised, 8 steps) to 2.5 min (96 k-points, spin-polarised, 9 steps) on 16 vCPUs (Intel Xeon), summing to 16 min.", "r²SCAN single point, 46 runs (spin-polarised, light settings): from 16 s to 2.9 min (both of those: 20 atoms, 30 k-points) on 16 vCPUs (Intel Xeon), summing to 36 min.", "r²SCAN relaxation, unconverged (20 atoms, 50 k-points, spin-polarised, 31 steps): 27 min on 16 vCPUs (Intel Xeon).", "r²SCAN single point with band energies, 2 runs (20 atoms, 96 k-points, spin-polarised): 1.7 min (bands at 68 k-points) and 1.9 min (bands at 111 k-points) on 16 vCPUs (Intel Xeon).", "Together these used 24 vCPU-hours."]}}